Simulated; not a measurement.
{"material": "amorphous SiO₂/largely crystalline HfO₂ with an oxide layer of Hg, at 10.9×10¹⁴ cations/cm²", "family": "thinner and thicker dipole layers between amorphous silica and largely crystalline hafnia", "design": {"dopant": "Hg", "codopant": null, "share": 50, "cations": 12}, "added_cations_1e14_per_cm2": {"Hg": 10.88}, "method": "Learned potentials made this structure. NEP89 quenched the two films, and PET-MAD relaxed them, and then, with every mass set to 25 u, melted the middle of the stack at 5000 K, held it at 3200 K for 4.5 ps, cooled it to 1400 K in 9 ps and then to 100 K, and relaxed it. r²SCAN at 500 eV (PAW, Γ point, dipole correction) then relaxed it for up to 12 steps, towards 0.12 eV/Å. Atoms tagged 0 stayed where the potentials put them, and those tagged 2 moved as one body. The undoped stacks' and crystalline oxides' values were calculated beforehand in the DFT code, with the same PAW files. A threshold shift is the vacuum step of a blank, which is the same stack with a layer of HfO₂, less this stack's. The blank's layer has as many cations as this one. What HSE06 adds to the blank is taken from a blank with eight. No cell was tested for whether bonds still join the silica to the hafnia.", "check_against_measurements": "At this dose the method failed its check. With La, Al and Y, mean shifts from the blank were 0.37 V off, where predicting no shift gives 0.29, though the three came out in the measured order. From the stack with no layer, which wasn't the check's zero, they were 0.20 V off. The measured values were interpolated or scaled from other doses, and the other elements and quantities are unchecked at this one. No measured shift was compared for Hg.", "limits": "There is no silicon channel, gate metal or fixed charge, and the layer was put at the interface by hand. The potentials have no explicit long-range electrostatics. PET-MAD's energies favour large dipoles more than r²SCAN's do, so it probably exaggerates differences between layers. The slab's free faces can set its gap. The melt's height is fixed by an assumed volume for each oxide, which the added thickness mostly repeats.", "note": "This is one small glass. Its step scatters from glass to glass by 0.6 to 1.2 V, depending on the layer, so only the mean of many is a prediction. A state's shares are as the DFT code divides it among the atoms, and another division would give other shares.", "zero_of_the_shifts": "The blank only adds HfO₂ to HfO₂, which should shift nothing, yet its vacuum step lies 0.41 ± 0.05 V from that of the stack with no layer, for an unknown cause. So the zero of these shifts is unsure by about that much, and those from the blank were mostly more negative than the measured ones.", "r2SCAN": {"vacuum_step_hafnia_less_silica_eV": -0.559, "slab_gap_eV": 0.351, "highest_filled_state_shares": {"O": 0.9, "Si": 0.0, "Hf": 0.04, "Hg": 0.06}, "lowest_empty_state_shares": {"O": 0.74, "Si": 0.0, "Hf": 0.04, "Hg": 0.23}, "threshold_shift_V": -1.049, "largest_force_left_eV_per_angstrom": 0.097, "dopants": {"Hg": {"effective_coordination_number": 2.51, "oxygen_bond_angstrom": 2.095, "share_of_its_oxygens_on_Si": 0.2, "share_of_its_oxygens_on_Hf": 0.72}}, "Si_O_Si_bridges": 45, "oxygens_on_one_Si": 6, "O_O_bonds": 0}, "structure_from_the_learned_potentials": {"cell_angstrom": [10.5, 10.5, 31.0], "elements": "O Si O O O O Si O O O Si O O O Si O O Si O Si O Si O O O Si O Si Si O Si Si O O O O Si O O O O O Si O O O O O Si Si Si Si O O O O O O O O Si O O Si Si Si O O Si O Si O Hf O O O Hf Hf Hf O O O Hf Hf O O O Hf Hf O O Hf O O O O Hf O O Hf Hf Hf O O O O O O Hf O Hf O O O O O Hf O Hf Hf O Hf O Hf O O O O O O Hf O Hf O O O O O Hf Hf O O O O Hg Hg Hg O Hg Hg O O Hg O Hg Hg O O O Hg O O Hg O O Hg O Hg", "tags": "101011110110010110111010100010111101110000100001001010100100000101101100222222211122122112121111122112221122211121212121212121212211221212111211111111111111111111111111", "positions_angstrom": [[8.65, 2.639, 11.001], [9.276, 6.598, 9.101], [1.259, 9.546, 10.41], [2.996, 5.014, 5.384], [4.783, 3.656, 12.28], [8.723, 7.508, 12.796], [1.024, 3.038, 14.239], [10.253, 9.816, 12.498], [1.563, 6.036, 7.115], [8.576, 6.263, 10.514], [0.124, 0.003, 11.07], [9.256, 2.443, 7.668], [2.486, 1.594, 9.108], [5.611, 0.718, 13.931], [8.118, 1.306, 7.557], [9.21, 0.122, 10.283], [3.695, 5.706, 12.18], [5.619, 5.34, 8.655], [3.392, 10.312, 11.958], [2.86, 9.462, 10.619], [5.469, 4.301, 15.88], [3.418, 9.474, 7.638], [2.366, 3.573, 10.974], [8.483, 7.932, 8.582], [5.762, 9.086, 12.335], [4.455, 5.193, 6.086], [5.246, 6.572, 5.724], [1.819, 4.564, 6.451], [6.554, 10.427, 12.86], [4.248, 5.209, 7.744], [4.166, 8.893, 12.542], [1.511, 2.587, 9.984], [2.298, 3.93, 13.622], [6.546, 5.936, 12.377], [0.328, 7.123, 9.047], [7.884, 9.871, 13.613], [9.216, 8.949, 13.442], [8.258, 5.382, 17.23], [0.644, 3.569, 8.955], [4.739, 2.2, 7.801], [10.146, 8.079, 6.673], [4.772, 8.794, 7.062], [8.171, 6.174, 12.075], [6.522, 4.073, 8.135], [7.016, 1.912, 6.523], [3.622, 9.763, 9.24], [6.17, 6.789, 8.182], [6.901, 0.732, 11.502], [5.922, 2.996, 7.044], [5.887, 7.631, 6.809], [8.007, 1.224, 10.453], [8.675, 8.676, 7.157], [3.888, 8.523, 14.079], [8.685, 10.321, 7.205], [0.743, 1.511, 10.93], [0.257, 4.085, 6.348], [2.465, 3.141, 6.972], [6.749, 7.619, 19.799], [2.119, 8.528, 7.491], [7.323, 1.287, 8.972], [10.026, 3.853, 7.801], [3.101, 0.407, 6.905], [5.366, 3.873, 5.784], [5.218, 5.212, 11.79], [0.922, 7.451, 7.554], [8.975, 3.19, 12.528], [8.843, 4.816, 12.625], [9.201, 5.213, 8.202], [3.147, 4.144, 12.279], [5.406, 5.247, 10.206], [3.167, 1.871, 7.653], [7.318, 8.254, 6.319], [9.708, 2.465, 24.087], [8.353, 9.469, 25.547], [3.103, 5.965, 25.557], [8.353, 5.965, 25.549], [9.721, 5.964, 24.08], [7.052, 4.213, 25.186], [9.721, 9.466, 24.078], [0.415, 5.857, 17.508], [10.033, 9.741, 17.905], [4.186, 0.802, 19.935], [1.806, 7.715, 25.187], [7.058, 7.716, 25.178], [9.535, 4.059, 19.764], [8.295, 0.729, 23.597], [5.903, 2.467, 25.615], [9.951, 4.003, 17.275], [8.055, 7.718, 21.443], [3.045, 4.208, 23.606], [9.416, 0.714, 20.033], [1.798, 0.717, 25.194], [6.826, 4.111, 19.746], [4.09, 9.472, 21.962], [1.831, 5.914, 21.253], [6.95, 5.891, 21.606], [6.629, 4.142, 17.671], [0.651, 2.465, 25.616], [5.574, 4.213, 23.802], [5.496, 2.435, 20.291], [2.954, 4.292, 21.556], [4.469, 5.966, 24.084], [0.325, 4.213, 23.804], [5.913, 5.97, 25.607], [1.739, 2.706, 21.325], [9.504, 2.501, 21.929], [3.057, 7.718, 23.603], [5.573, 0.719, 23.802], [4.456, 2.467, 24.094], [8.229, 2.82, 17.163], [2.855, 0.635, 21.434], [4.246, 6.019, 21.993], [5.914, 9.464, 25.608], [6.584, 9.195, 17.103], [5.584, 7.717, 23.79], [1.693, 1.625, 14.676], [7.052, 0.718, 25.186], [5.605, 5.793, 18.129], [4.468, 9.467, 24.086], [0.162, 9.485, 20.212], [3.094, 2.468, 25.575], [2.857, 7.774, 21.409], [8.296, 4.206, 23.598], [8.212, 4.223, 21.416], [0.662, 5.969, 25.611], [9.495, 9.494, 21.956], [3.102, 9.468, 25.558], [4.206, 2.404, 21.982], [0.325, 0.72, 23.803], [3.044, 0.729, 23.608], [5.485, 5.982, 20.178], [4.129, 7.523, 19.864], [1.8, 4.212, 25.193], [8.345, 2.467, 25.566], [10.484, 2.877, 12.997], [0.335, 7.716, 23.794], [9.412, 5.922, 21.975], [8.308, 7.718, 23.593], [7.994, 0.684, 21.497], [0.193, 2.309, 20.125], [5.389, 2.596, 18.153], [0.661, 9.463, 25.61], [6.949, 2.502, 21.736], [7.007, 9.458, 21.718], [2.668, 7.324, 17.896], [0.146, 6.081, 19.862], [5.534, 9.468, 19.799], [0.268, 3.768, 15.455], [8.376, 0.705, 17.799], [10.34, 7.259, 16.185], [3.458, 8.076, 11.29], [9.353, 7.908, 19.903], [5.283, 8.876, 15.576], [4.246, 4.212, 20.076], [6.586, 3.345, 14.557], [7.531, 7.36, 17.533], [1.618, 8.12, 19.546], [7.948, 2.417, 13.488], [3.207, 10.286, 16.433], [1.269, 10.289, 17.055], [1.613, 9.396, 21.705], [1.443, 0.627, 19.909], [3.59, 1.118, 14.17], [9.944, 8.697, 14.848], [0.6, 2.724, 18.194], [4.217, 1.205, 17.396], [6.835, 0.894, 19.74], [4.011, 5.884, 16.253]]}, "structure_after_r2SCAN": {"cell_angstrom": [10.5, 10.5, 31.0], "elements": "O Si O O O O Si O O O Si O O O Si O O Si O Si O Si O O O Si O Si Si O Si Si O O O O Si O O O O O Si O O O O O Si Si Si Si O O O O O O O O Si O O Si Si Si O O Si O Si O Hf O O O Hf Hf Hf O O O Hf Hf O O O Hf Hf O O Hf O O O O Hf O O Hf Hf Hf O O O O O O Hf O Hf O O O O O Hf O Hf Hf O Hf O Hf O O O O O O Hf O Hf O O O O O Hf Hf O O O O Hg Hg Hg O Hg Hg O O Hg O Hg Hg O O O Hg O O Hg O O Hg O Hg", "tags": "101011110110010110111010100010111101110000100001001010100100000101101100222222211122122112121111122112221122211121212121212121212211221212111211111111111111111111111111", "positions_angstrom": [[8.58, 2.619, 11.017], [9.276, 6.598, 9.101], [1.174, 9.555, 10.307], [2.996, 5.014, 5.384], [4.773, 3.677, 12.282], [8.734, 7.483, 12.806], [1.006, 3.071, 14.174], [10.238, 9.81, 12.467], [1.563, 6.036, 7.115], [8.576, 6.262, 10.514], [0.074, 0.005, 11.034], [9.256, 2.443, 7.668], [2.486, 1.594, 9.108], [5.543, 0.693, 13.872], [8.118, 1.306, 7.557], [9.138, 0.106, 10.3], [3.684, 5.725, 12.149], [5.619, 5.34, 8.655], [3.267, 10.26, 11.919], [2.764, 9.446, 10.553], [5.376, 4.198, 15.826], [3.418, 9.474, 7.638], [2.364, 3.556, 10.973], [8.483, 7.932, 8.582], [5.619, 9.042, 12.306], [4.455, 5.193, 6.086], [5.246, 6.572, 5.724], [1.819, 4.564, 6.451], [6.445, 10.375, 12.792], [4.248, 5.209, 7.744], [4.018, 8.822, 12.459], [1.502, 2.581, 9.977], [2.293, 3.97, 13.605], [6.519, 5.978, 12.368], [0.328, 7.123, 9.047], [7.801, 9.833, 13.496], [9.168, 8.965, 13.389], [8.193, 5.379, 17.066], [0.644, 3.569, 8.955], [4.739, 2.2, 7.801], [10.146, 8.079, 6.673], [4.772, 8.794, 7.062], [8.148, 6.173, 12.07], [6.522, 4.073, 8.135], [7.016, 1.912, 6.523], [3.622, 9.763, 9.24], [6.17, 6.789, 8.182], [6.786, 0.712, 11.455], [5.922, 2.996, 7.044], [5.887, 7.631, 6.809], [7.944, 1.21, 10.464], [8.675, 8.676, 7.157], [3.672, 8.369, 13.953], [8.685, 10.321, 7.205], [0.701, 1.507, 10.897], [0.257, 4.085, 6.348], [2.465, 3.141, 6.972], [6.683, 7.819, 19.674], [2.119, 8.528, 7.491], [7.323, 1.287, 8.972], [10.026, 3.853, 7.801], [3.101, 0.407, 6.905], [5.366, 3.873, 5.784], [5.21, 5.225, 11.783], [0.922, 7.451, 7.554], [8.947, 3.179, 12.525], [8.763, 4.795, 12.629], [9.201, 5.213, 8.202], [3.14, 4.166, 12.258], [5.406, 5.236, 10.203], [3.167, 1.871, 7.653], [7.318, 8.254, 6.319], [9.719, 2.488, 23.959], [8.364, 9.492, 25.42], [3.114, 5.988, 25.43], [8.364, 5.988, 25.421], [9.732, 5.987, 23.952], [7.063, 4.235, 25.058], [9.732, 9.489, 23.951], [0.359, 5.899, 17.393], [10.136, 9.798, 17.742], [4.168, 0.652, 19.766], [1.817, 7.738, 25.059], [7.069, 7.738, 25.051], [9.503, 4.073, 19.587], [8.306, 0.752, 23.469], [5.914, 2.49, 25.487], [9.946, 4.057, 17.199], [8.074, 7.775, 21.357], [3.056, 4.23, 23.478], [9.349, 0.742, 19.866], [1.81, 0.74, 25.066], [6.791, 4.124, 19.634], [4.064, 9.51, 21.836], [1.877, 5.96, 21.059], [6.996, 5.961, 21.369], [6.587, 4.164, 17.574], [0.662, 2.488, 25.489], [5.585, 4.236, 23.674], [5.48, 2.437, 20.189], [2.947, 4.321, 21.434], [4.48, 5.988, 23.957], [0.336, 4.236, 23.676], [5.924, 5.993, 25.479], [1.739, 2.764, 21.164], [9.521, 2.55, 21.79], [3.068, 7.74, 23.475], [5.584, 0.742, 23.675], [4.468, 2.49, 23.966], [8.22, 2.827, 17.022], [2.812, 0.637, 21.357], [4.266, 6.07, 21.82], [5.925, 9.487, 25.481], [6.39, 9.048, 16.872], [5.595, 7.74, 23.663], [1.656, 1.646, 14.591], [7.063, 0.741, 25.058], [5.554, 5.812, 18.037], [4.479, 9.49, 23.959], [0.14, 9.517, 20.065], [3.106, 2.491, 25.447], [2.831, 7.833, 21.331], [8.307, 4.229, 23.47], [8.253, 4.242, 21.281], [0.673, 5.992, 25.483], [9.499, 9.528, 21.807], [3.113, 9.491, 25.431], [4.2, 2.379, 21.808], [0.336, 0.742, 23.676], [3.055, 0.752, 23.48], [5.473, 6.002, 20.069], [4.225, 7.761, 19.765], [1.811, 4.235, 25.066], [8.356, 2.49, 25.438], [10.487, 2.926, 12.92], [0.346, 7.739, 23.666], [9.429, 5.93, 21.833], [8.319, 7.74, 23.465], [7.999, 0.625, 21.419], [0.169, 2.329, 20.004], [5.471, 2.516, 18.081], [0.672, 9.486, 25.482], [6.988, 2.468, 21.51], [6.992, 9.441, 21.702], [2.588, 7.302, 17.746], [0.121, 6.13, 19.755], [5.445, 9.467, 19.737], [0.242, 3.803, 15.382], [8.905, 0.91, 17.345], [10.274, 7.322, 16.1], [3.323, 8.035, 11.188], [9.314, 7.956, 19.755], [5.086, 8.668, 15.4], [4.255, 4.224, 19.953], [6.547, 3.246, 14.525], [7.403, 7.312, 17.152], [1.661, 8.187, 19.416], [8.001, 2.366, 13.533], [3.295, 10.294, 16.234], [1.411, 10.25, 16.908], [1.575, 9.411, 21.606], [1.423, 0.659, 19.82], [3.547, 1.161, 14.056], [9.854, 8.798, 14.831], [0.566, 2.702, 18.05], [4.352, 1.173, 17.186], [6.658, 0.623, 19.727], [3.856, 5.734, 16.147]]}, "run_times": ["melt and quench of 2 cells with the learned potential PET-MAD, 64 runs (168 atoms): 2,185 to 7,542 s each on 4 vCPUs (AMD EPYC, Intel Xeon).", "r²SCAN relaxation, 117 runs (168 atoms): 182 to 1,627 s each on 16 vCPUs (AMD EPYC, Intel Xeon).", "HSE06 single point, 3 runs (168 atoms): 560 to 1,955 s each on 16 vCPUs (AMD EPYC, Intel Xeon)."]}